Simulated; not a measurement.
{"formula": "YRu2CP", "space_group": "Cmcm", "property": "relaxed structure and formation energy", "method": {"name": "r²SCAN", "program": "dft", "known_error": "On compounds other than oxides and halides in our tests, it missed measured formation enthalpies by 0.06 eV per atom and volumes by 1.6% on average. Its competing phases and elements may have used any of our builds. Put on one zero, their energies agreed within 0.13 meV per atom in nine of ten, but about one magnetic run in fifty ended in another state."}, "notes": ["A learned potential took the relaxation's first steps, and DFT finished it. No distortion of lower symmetry was looked for, except any that an order of spins or orbitals brings, so the crystal may be unstable against one.", "The hull is built from a list of measured and predicted phases of these elements, in the same method. Most of those were relaxed by a learned potential and then loosely by DFT, which in a few left the potential's cell as it was.", "In our tests the cohesive energies of 22 transition metals missed by 0.4 eV per atom on average, and a compound carries its elements' errors in proportion.", "The states at the Fermi level are averaged over about 0.1 eV.", "Our list of phases has no other structure of this formula, so none was compared.", "The relaxed crystal is itself among the listed phases, one from the Materials Project."], "structure": {"cell": {"a": 3.776, "b": 10.971, "c": 7.029}, "sites": [["Y", "4c", 0, 0.456, 0.25], ["Ru", "8f", 0, 0.1655, 0.0534], ["C", "4a", 0, 0, 0], ["P", "4c", 0, 0.7313, 0.25]], "relaxed_in": "r²SCAN", "before_relaxation": {"source": "a calculated one from the Materials Project", "space_group": "Cmcm", "cell": {"a": 3.797, "b": 11.074, "c": 7.07}, "sites": [["Y", "4c", 0, 0.4556, 0.25], ["Ru", "8f", 0, 0.1653, 0.0531], ["C", "4a", 0, 0, 0], ["P", "4c", 0, 0.732, 0.25]]}}, "values": {"formation_energy_eV_per_atom": -0.784, "energy_above_hull_meV_per_atom": 0, "cohesive_energy_eV_per_atom": 6.33, "band_gap_eV": 0.0, "states_at_fermi_level_per_eV_per_atom": 0.31, "unenhanced_sommerfeld_coefficient_mJ_per_K2_per_mol_of_atoms": 0.72, "density_g_per_cm3": 7.62, "volume_Å3_per_atom": 14.56, "magnetic_order": "none", "dimensions_of_bonding": 3, "is_polar": false, "nearest_neighbours_Å": {"Ru–C": 1.85, "Ru–P": 2.41, "Y–C": 2.62}, "neighbours": {"Y": "4 C at 2.62 Å, 3 P (1 at 3.02 and 2 at 3.10 Å), 10 Ru (4 at 3.14, 4 at 3.28 and 2 at 3.47 Å) and 2 Y at 3.64 Å", "Ru": "1 C at 1.85 Å, 3 P (1 at 2.41 and 2 at 2.45 Å), 3 Ru (2 at 2.75 and 1 at 2.76 Å) and 4 Y (2 at 3.14 and 2 at 3.28 Å) [RuCP₃ tetrahedron, angles 101 to 114°]", "C": "2 Ru at 1.85 Å (180° apart) and 4 Y at 2.62 Å", "P": "6 Ru (2 at 2.41 and 4 at 2.45 Å) and 3 Y (1 at 3.02 and 2 at 3.10 Å)"}, "lowest_mixture_of_other_formulas": [{"formula": "YP", "space_group": "Fm-3m", "share_of_atoms": 0.4, "formation_energy_eV_per_atom": -1.872, "structure_is_from": "the Materials Project"}, {"formula": "Ru", "share_of_atoms": 0.4}, {"formula": "C", "share_of_atoms": 0.2}], "energy_above_that_mixture_meV_per_atom": -35}, "notes_on_the_results": {"notes": ["Through its 4 C and 3 P, Y shares faces with 2 Y, edges with 2 Y and 10 Ru, and corners with 8 Y and 6 Ru. Through its 1 C and 3 P, Ru shares edges with 5 Y and 3 Ru, and corners with 3 Y and 10 Ru (Ru–C/P–Ru 101 to 180°).", "The formation energy is relative to hcp Y (ferromagnetic in r²SCAN, unlike the real metal; the moments lower that metal by about 40 meV per Y atom), hcp Ru, graphite and black P (measured enthalpies usually start from red P or else from white P, which lies higher).", "No lower state came from starting with parallel spins."]}, "run_times": {"relaxation_and_ground_state": ["The learned potential PET-MAD, first guess at the structure, which DFT may not use (10 atoms): 15 s on 4 vCPUs (AMD EPYC).", "r²SCAN single point, 5 runs (10 atoms): from 9 s (240 k-points, light settings) to 21 s (600 k-points) on 4 vCPUs (AMD EPYC), summing to 76 s.", "r²SCAN relaxation, 2 runs (10 atoms): 10 s (300 k-points, 5 steps) and 12 s (600 k-points, 3 steps) on 16 vCPUs (AMD EPYC).", "r²SCAN single point with band energies (10 atoms, 324 k-points, bands at 264 k-points): 11 s on 16 vCPUs (AMD EPYC).", "Together these used 15 vCPU-minutes."]}}